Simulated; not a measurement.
{"formula": "NiCrTe4", "space_group": "C2/m", "property": "one free layer's structure and bands, and the energy to peel it off the crystal", "method": {"name": "r²SCAN+rVV10", "program": "dft", "known_error": "Layers with moments or a Hubbard U are all but untested against measurement, and in our tests of r²SCAN+rVV10 on others its exfoliation energies lay within the wide scatter of measurements for three crystals and 35% under the one measurement for a fourth, and of gapless layers only graphene has been compared, whose work function it put 0.3 eV too low."}, "notes": ["Energies are for each Å² that the layer has in the crystal.", "The layer's values leave out spin–orbit coupling.", "The free layer keeps the order of spins that it has within the crystal, and no other was tried.", "r²SCAN can give a metal moments that the real one lacks, so the layer's may be false, and so may the bands that it has with them.", "The shortest contact between the crystal's layers is Te–Te.", "The layer was relaxed with about 14 Å of vacuum between its images, keeping its symmetry, and wasn't tested for distortions or unstable vibrations. Its cell is converged to about 0.3% by its stress, with any steps made between relaxations in fixed cells.", "The space group and the ground state are the bulk crystal's, as are the sizes of the errors in the later notes, though their warnings about the method hold for the layer too.", "The remaining notes are on the crystal's structure and ground state.", "r²SCAN+rVV10 can give a metal moments that are too large, or that the real one lacks, and can choose the wrong order."], "caution": "Some of these results are doubtful; see the notes after them.", "structure": {"free_layer": {"layer_group_in_its_standard_setting": "p2/m11", "cell": {"a": 3.693, "b": 12.84, "gamma": 90.0}, "columns": ["element", "x", "y", "height_Å", "moment_within_its_sphere_μB"], "atoms": [["Ni", 0.0, 0.0, 0.0, 0.0], ["Ni", 0.0, 0.5, 0.0, 0.0], ["Cr", 0.5, 0.25, 0.0, -2.94], ["Cr", 0.5, 0.75, 0.0, 2.94], ["Te", 0.0, 0.1613, -1.591, 0.12], ["Te", 0.0, 0.6613, -1.591, -0.12], ["Te", 0.5, 0.4237, -1.484, 0.04], ["Te", 0.5, 0.9237, -1.484, -0.04], ["Te", 0.5, 0.0763, 1.484, 0.04], ["Te", 0.5, 0.5763, 1.484, -0.04], ["Te", 0.0, 0.3387, 1.591, 0.12], ["Te", 0.0, 0.8387, 1.591, -0.12]], "relaxed_in": "r²SCAN+rVV10"}, "bulk_crystal": {"cell": {"a": 13.223, "b": 3.857, "c": 6.712, "beta": 119.64}, "sites": [["Ni", "2a", 0, 0, 0], ["Cr", "2d", 0, 0.5, 0.5], ["Te", "4i", 0.1248, 0, 0.7967], ["Te", "4i", 0.381, 0, 0.7281]], "relaxed_in": "r²SCAN+rVV10", "starting_structure": "a calculated one, made by putting other elements into a structure from the Materials Project or the Crystallography Open Database and relaxing it with the learned potential PET-OMat"}}, "values": {"exfoliation_energy_meV_per_Å2": 26.2, "exfoliation_energy_meV_per_atom": 113, "exfoliation_energy_without_relaxing_the_layer_meV_per_Å2": 34.1, "exfoliation_energy_from_a_better_stacking_meV_per_Å2": 28.4, "layer_band_gap_eV": 0.0, "layer_states_at_fermi_level_per_eV_per_atom": 0.21, "layer_work_function_eV": 5.15, "layer_magnetic_order": "antiferromagnetic", "layer_thickness_between_outermost_nuclei_Å": 3.18, "layer_strain_when_freed_percent": -4.3, "layer_spacing_in_the_crystal_Å": 5.75, "shortest_contact_between_layers_Å": 3.63}, "ground_state": {"method": "r²SCAN+rVV10", "program": "dft", "energy_above_hull_meV_per_atom": 37, "magnetic_order": "antiferromagnetic"}, "notes_on_the_results": {"notes": ["By an estimate from runs of rigid layers, the crystal would gain 2.3 meV/Å² by sliding its layers to another stacking.", "The cell given is the layer's magnetic one, with 2 times the area of its chemical cell.", "The layer's energy falls unusually far as it relaxes. That may mean that its electrons have settled in another state than the crystal's, and then its values are false."]}, "run_times": {"this_property": ["r²SCAN+rVV10 single point, 12 runs (12 atoms, spin-polarised): from 37 s (70 k-points, cell with vacuum) to 2.5 min (840 k-points) on 16 vCPUs (AMD EPYC), summing to 21 min.", "r²SCAN+rVV10 relaxation in a fixed cell, 6 runs (12 atoms, 70 k-points, spin-polarised, cell with vacuum): from 39 s to 54 s (both of those: 5 steps) on 16 vCPUs (AMD EPYC), summing to 4.4 min.", "r²SCAN+rVV10 single point with band energies (12 atoms, 75 k-points, bands at 104 k-points, spin-polarised, cell with vacuum): 77 s on 16 vCPUs (AMD EPYC).", "Together these used 7.1 vCPU-hours."]}}